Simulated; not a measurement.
{"formula": "FrPH", "space_group": "P1", "property": "electric field gradients and quadrupole couplings", "method": {"name": "r²SCAN+rVV10", "program": "dft", "known_error": "In our tests on 74 crystals, 83 quadrupole couplings of various elements lay typically 10% from the measured ones, and within 25% four times in five, though small ones can be far off."}, "notes": ["The gradients are for atoms at rest. Vzz is the tensor's principal value of largest size. A coupling is the size of eQVzz/h, for the isotope's tabulated quadrupole moment Q (Stone, IAEA, INDC(NDS)-0833, 2021). A site's number counts its element's sites in the structure's order.", "We haven't compared a gradient at Fr1 and Fr2 with measurement, so the known error doesn't cover it.", "Our tests had no ²H.", "The values leave out spin–orbit coupling.", "The remaining notes are on the crystal's structure and ground state.", "Nearly all the compounds of Fr from which the hull is built are copies of like elements' compounds, so a missing competing phase is likelier than usual.", "The gap in r²SCAN+rVV10 is typically 20 to 30% too narrow, by our tests."], "caution": "Some of these results are doubtful; see the notes after them.", "structure": {"cell": {"a": 5.513, "b": 6.369, "c": 6.73, "alpha": 87.46, "beta": 65.24, "gamma": 67.85}, "sites": [["Fr", "1a", 0, 0, 0], ["Fr", "1a", 0.0624, 0.4588, 0.4718], ["P", "1a", 0.3965, 0.3753, 0.8514], ["P", "1a", 0.687, 0.0643, 0.6173], ["H", "1a", 0.4135, 0.5522, 0.71], ["H", "1a", 0.5027, 0.0117, 0.5408]], "relaxed_in": "r²SCAN+rVV10", "starting_structure": "a guess, made by putting other elements into another crystal's structure, with its cell estimated from like compounds, by learned potentials and a fit to DFT's volumes"}, "values": {"sites": {"Fr1": {"Vzz_1e21_V_per_m2": -5.6, "asymmetry": 0.83}, "Fr2": {"Vzz_1e21_V_per_m2": -9.27, "asymmetry": 0.82}, "P1": {"Vzz_1e21_V_per_m2": -12.1, "asymmetry": 0.72}, "P2": {"Vzz_1e21_V_per_m2": -12.3, "asymmetry": 0.72}, "H1": {"Vzz_1e21_V_per_m2": 1.6, "asymmetry": 0.16, "Vzz_axis": "towards a neighbouring P", "isotope": "2H", "quadrupole_coupling_size_MHz": 0.111, "highest_NQR_line_MHz": 0.087}, "H2": {"Vzz_1e21_V_per_m2": 1.55, "asymmetry": 0.16, "Vzz_axis": "towards a neighbouring P", "isotope": "2H", "quadrupole_coupling_size_MHz": 0.107, "highest_NQR_line_MHz": 0.085}}}, "ground_state": {"method": "r²SCAN+rVV10", "program": "dft", "energy_above_hull_meV_per_atom": 4, "magnetic_order": "none"}, "notes_on_the_results": {"notes": ["Where the asymmetry is near 1, Vzz's sign and axis say little."]}, "run_times": {"this_property": ["r²SCAN+rVV10 single point with electric field gradients (6 atoms, 210 k-points): 17 s on 16 vCPUs (Intel Xeon)."]}}